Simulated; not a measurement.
{"formula": "Mg8AuZn2", "space_group": "C2/m", "property": "relaxed structure and formation energy", "method": {"name": "r²SCAN", "program": "dft", "known_error": "On alloys and other crystals with few anions or none in our tests, it missed measured formation enthalpies by 0.05 eV per atom and volumes by 1.5% on average. Its competing phases and elements may have used any of our builds. Put on one zero, their energies agreed within 0.13 meV per atom in nine of ten, but about one magnetic run in fifty ended in another state."}, "notes": ["The values with spin–orbit coupling rest on a further run, with no atom moved. All the others leave it out.", "The hull is built from a list of measured and predicted phases of these elements, in the same method. Most of those were relaxed by a learned potential and then loosely by DFT, which in a few left the potential's cell as it was.", "In our tests the cohesive energies of 22 transition metals missed by 0.4 eV per atom on average, and a compound carries its elements' errors in proportion.", "The states at the Fermi level are averaged over about 0.1 eV.", "A label such as Mg1 counts that element's sites, in the structure's order.", "The formation energy is relative to hcp Mg, fcc Au and hcp Zn.", "Our list of phases has no other structure of this formula, so none was compared."], "structure": {"cell": {"a": 15.45, "b": 4.598, "c": 6.654, "beta": 113.22}, "sites": [["Mg", "4i", 0.1029, 0, 0.4422], ["Mg", "4i", 0.166, 0, 0.9334], ["Mg", "4i", 0.3123, 0, 0.7352], ["Mg", "4i", 0.4784, 0, 0.2252], ["Au", "2a", 0, 0, 0], ["Zn", "4i", 0.319, 0, 0.325]], "relaxed_in": "r²SCAN", "before_relaxation": {"source": "a calculated one from the Alexandria database", "space_group": "C2/m", "cell": {"a": 16.017, "b": 4.624, "c": 6.545, "beta": 112.04}, "sites": [["Mg", "4i", 0.1006, 0, 0.4432], ["Mg", "4i", 0.1639, 0, 0.9404], ["Mg", "4i", 0.306, 0, 0.7241], ["Mg", "4i", 0.4784, 0, 0.2231], ["Au", "2a", 0, 0, 0], ["Zn", "4i", 0.3208, 0, 0.3148]]}}, "values": {"formation_energy_eV_per_atom": -0.165, "energy_above_hull_meV_per_atom": 38, "cohesive_energy_eV_per_atom": 1.99, "band_gap_eV": 0.0, "states_at_fermi_level_per_eV_per_atom": 0.29, "unenhanced_sommerfeld_coefficient_mJ_per_K2_per_mol_of_atoms": 0.68, "density_g_per_cm3": 3.99, "volume_Å3_per_atom": 19.75, "magnetic_order": "none", "formation_energy_with_spin_orbit_eV_per_atom": -0.171, "band_gap_with_spin_orbit_eV": 0.0, "states_at_fermi_level_with_spin_orbit_per_eV_per_atom": 0.29, "dimensions_of_bonding": 3, "is_polar": false, "nearest_neighbours_Å": {"Mg–Au": 2.74, "Mg–Zn": 2.74}, "neighbours": {"Mg1": "1 Au at 2.74 Å, 2 Zn at 2.77 Å and 7 Mg (6 at 2.98 to 3.10 and 1 at 3.56 Å)", "Mg2": "3 Zn (1 at 2.74 and 2 at 2.93 Å), 1 Au at 2.77 Å and 8 Mg at 3.02 to 3.32 Å [distorted cuboctahedron]", "Mg3": "3 Zn (1 at 2.77 and 2 at 2.99 Å) and 8 Mg at 3.03 to 3.26 Å", "Mg4": "2 Zn at 2.79 and 3.37 Å, 2 Au at 2.83 Å and 8 Mg at 2.98 to 3.45 Å", "Au": "8 Mg (2 at 2.74, 2 at 2.77 and 4 at 2.83 Å) [distorted cube]", "Zn": "10 Mg (9 at 2.74 to 2.99 and 1 at 3.37 Å)"}, "lowest_mixture_of_other_formulas": [{"formula": "Mg3Au", "space_group": "P6_3cm", "share_of_atoms": 0.364, "formation_energy_eV_per_atom": -0.434, "structure_is_from": "the Materials Project"}, {"formula": "Mg", "share_of_atoms": 0.364}, {"formula": "MgZn2", "space_group": "P6_3/mmc", "share_of_atoms": 0.273, "formation_energy_eV_per_atom": -0.165, "structure_is_from": "the Materials Project"}], "energy_above_that_mixture_meV_per_atom": 38}, "notes_on_the_results": {"notes": ["DFT reaches this structure both by itself and after a learned potential has taken the relaxation's first steps. No distortion of lower symmetry was looked for, except any that an order of spins or orbitals brings, so the crystal may be unstable against one.", "No moments survive from a start with parallel spins."]}, "run_times": {"relaxation_and_ground_state": ["The learned potential PET-MAD, first guess at the structure, which DFT may not use (11 atoms): 16 s on 4 vCPUs (AMD EPYC).", "r²SCAN single point, 3 runs (11 atoms): from 11 s (160 k-points, light settings) to 18 s (48 k-points, spin-polarised) on 4 vCPUs (AMD EPYC), summing to 47 s.", "r²SCAN single point, 2 runs (11 atoms): 9 s (160 k-points, spin-polarised, light settings) and 13 s (432 k-points) on 16 vCPUs (AMD EPYC).", "r²SCAN relaxation, 4 runs (11 atoms): from 7 s (64 k-points, 4 steps) to 21 s (432 k-points, 5 steps) on 16 vCPUs (AMD EPYC), summing to 57 s.", "r²SCAN single point with band energies (11 atoms, 192 k-points, bands at 278 k-points): 13 s on 16 vCPUs (AMD EPYC).", "r²SCAN single point with density of states (11 atoms, 135 k-points, 1,080-point k-mesh for the density of states): 10 s on 16 vCPUs (AMD EPYC).", "r²SCAN+SOC single point with density of states (11 atoms, 135 k-points, 1,080-point k-mesh for the density of states): 46 s on 16 vCPUs (AMD EPYC).", "Together these used 44 vCPU-minutes."]}}